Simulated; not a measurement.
{"formula": "NbCoSi", "space_group": "P4/nmm", "property": "band gap", "method": {"name": "HSE06, without phonons or spin–orbit coupling", "program": "dft", "known_error": "In our tests HSE06 closed several narrow gaps, of up to 0.3 eV, and an optical one of 0.75 eV. A zero can also be false where the real crystal has a lower symmetry."}, "notes": ["The remaining notes are on the crystal's structure and ground state.", "r²SCAN puts the magnetic metals Cr, Fe and Co too low in energy beside many of their compounds, so one that has been made can seem unstable, most of all where that element is among its competing phases."], "caution": "The crystal's structure or ground state is in some doubt; see the notes after the results.", "values": {"band_gap_eV": 0.0}, "structure": {"origin_choice": 2, "cell": {"a": 3.596, "c": 6.198}, "sites": [["Nb", "2c", 0.25, 0.25, 0.3411], ["Co", "2a", 0.75, 0.25, 0], ["Si", "2c", 0.25, 0.25, 0.7728]], "relaxed_in": "r²SCAN", "starting_structure": "a calculated one from the Alexandria database"}, "ground_state": {"method": "r²SCAN", "program": "dft", "energy_above_hull_meV_per_atom": 45, "band_gap_eV": 0.0, "magnetic_order": "none"}, "notes_on_the_results": {"notes": ["The remaining notes are on the crystal's structure and ground state.", "The crystal lies 45 meV per atom above another structure of this formula, one from the Materials Project in space group Pnma."]}, "run_times": {"this_property": ["HSE06 single point with band energies (6 atoms, 216 k-points, bands at 9 k-points): 12 s on 16 vCPUs (Intel Xeon)."]}}